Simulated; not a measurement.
{"formula": "Na2TeCl5", "space_group": "Cmcm", "property": "relaxed structure and formation energy", "method": {"name": "r²SCAN+rVV10", "program": "dft"}, "notes": ["The values with spin–orbit coupling rest on a further run, with no atom moved. All the others leave it out.", "The hull is built from a list of measured and predicted phases of these elements, in the same method. Most of those were relaxed by a learned potential and then loosely by DFT, which in a few left the potential's cell as it was.", "The states at the Fermi level are averaged over about 0.1 eV.", "A label such as Cl1 counts that element's sites, in the structure's order.", "The formation energy is relative to bcc Na, trigonal Te and Cl₂ molecules.", "Our list of phases has no other structure of this formula, so none was compared."], "caution": "Some of these results are doubtful; see the notes after them.", "values": {"formation_energy_eV_per_atom": -1.35, "energy_above_hull_meV_per_atom": 101, "cohesive_energy_eV_per_atom": 2.77, "band_gap_eV": 0.0, "states_at_fermi_level_per_eV_per_atom": 0.06, "unenhanced_sommerfeld_coefficient_mJ_per_K2_per_mol_of_atoms": 0.15, "density_g_per_cm3": 2.53, "volume_Å3_per_atom": 28.75, "magnetic_order": "none", "formation_energy_with_spin_orbit_eV_per_atom": -1.35, "band_gap_with_spin_orbit_eV": 0.0, "states_at_fermi_level_with_spin_orbit_per_eV_per_atom": 0.07, "dimensions_of_bonding": 3, "is_polar": false, "nearest_neighbours_Å": {"Te–Cl": 2.48, "Na–Cl": 2.74}, "neighbours": {"Na": "6 Cl at 2.74 to 2.90 Å [NaCl₆ octahedron, angles 71 to 112°]", "Te": "6 Cl (2 at 2.48, 2 at 2.68 and 2 at 2.90 Å) [TeCl₆ octahedron, uneven bonds, angles 85 to 104°]", "Cl1": "2 Na at 2.74 Å and 2 Te at 2.90 Å", "Cl2": "1 Te at 2.48 Å and 2 Na at 2.77 and 2.83 Å", "Cl3": "1 Te at 2.68 Å and 3 Na (1 at 2.84 and 2 at 2.90 Å)"}, "shortest_distances_of_other_pairs_Å": {"Na–Na": 3.99}, "lowest_mixture_of_other_formulas": [{"formula": "NaCl", "space_group": "Fm-3m", "share_of_atoms": 0.5, "formation_energy_eV_per_atom": -2.147, "structure_is_from": "the Materials Project"}, {"formula": "TeCl4", "space_group": "C2/c", "share_of_atoms": 0.438, "formation_energy_eV_per_atom": -0.803, "structure_is_from": "the Materials Project"}, {"formula": "Te3Cl2", "space_group": "P2_1/c", "share_of_atoms": 0.062, "formation_energy_eV_per_atom": -0.421, "structure_is_from": "the Materials Project"}], "energy_above_that_mixture_meV_per_atom": 101}, "structure": {"cell": {"a": 5.783, "b": 12.518, "c": 12.708}, "sites": [["Na", "8f", 0, 0.1675, 0.0711], ["Te", "4c", 0, 0.8019, 0.25], ["Cl", "4c", 0, 0.2894, 0.25], ["Cl", "8f", 0, 0.0536, 0.6162], ["Cl", "8f", 0, 0.3301, 0.5843]], "relaxed_in": "r²SCAN+rVV10", "before_relaxation": {"source": "a guess, made by putting other elements into a known structure and scaling its cell", "space_group": "Cmcm", "cell": {"a": 5.731, "b": 13.879, "c": 12.876}, "sites": [["Na", "8f", 0, 0.1708, 0.0804], ["Te", "4c", 0, 0.8261, 0.25], ["Cl", "4c", 0, 0.3182, 0.25], ["Cl", "8f", 0, 0.0503, 0.6132], ["Cl", "8f", 0, 0.3053, 0.6097]]}}, "notes_on_the_results": {"notes": ["DFT reaches this structure both by itself and after a learned potential has taken the relaxation's first steps. No distortion of lower symmetry was looked for, except any that an order of spins or orbitals brings, so the crystal may be unstable against one.", "The crystal's relaxation moved far from the starting structure.", "Through its 6 Cl, Na shares edges with 3 Na and 3 Te, and corners with 3 Na (Na–Cl–Na 112 to 173°) and 1 Te. Through its 6 Cl, Te shares edges with 6 Na, and corners with 2 Na and 2 Te (Te–Cl–Te 174°).", "No moments survive from a start with parallel spins.", "In our runs, under 1% of the halogen-rich crystals that began from a measured structure were metals without moments. So the real crystal may distort, split its valences or take moments, and have a gap, though HSE06 seldom opened one in such a metal's own structure."], "on_the_method": {"known_error": "On compounds with a large volume per atom in our tests, it missed measured formation enthalpies by 0.06 eV per atom and volumes by 1.7% on average. Its competing phases and elements may have used any of our builds. Put on one zero, their energies agreed within 0.13 meV per atom in nine of ten, but about one magnetic run in fifty ended in another state."}}, "run_times": {"relaxation_and_ground_state": ["The learned potential PET-MAD, first guess at the structure, which DFT may not use (16 atoms): 13 s on 4 vCPUs (AMD EPYC).", "r²SCAN+rVV10 single point, 3 runs (16 atoms): from 14 s (48 k-points, light settings) to 36 s (24 k-points, spin-polarised) on 4 vCPUs (Intel Xeon), summing to 82 s.", "r²SCAN+rVV10 single point, 2 runs (16 atoms): 15 s (48 k-points, spin-polarised, light settings) and 24 s (192 k-points) on 16 vCPUs (Intel Xeon).", "r²SCAN+rVV10 relaxation, 5 runs (16 atoms): from 16 s (48 k-points, spin-polarised, 4 steps) to 30 s (40 k-points, spin-polarised, 8 steps) on 16 vCPUs (Intel Xeon), summing to 2.0 min.", "r²SCAN+rVV10 single point with band energies (16 atoms, 120 k-points, bands at 118 k-points): 40 s on 16 vCPUs (Intel Xeon).", "r²SCAN+rVV10 single point with density of states (16 atoms, 75 k-points, 600-point k-mesh for the density of states): 16 s on 16 vCPUs (Intel Xeon).", "r²SCAN+rVV10+SOC single point with density of states (16 atoms, 75 k-points, 600-point k-mesh for the density of states): 1.8 min on 16 vCPUs (Intel Xeon).", "Together these used 92 vCPU-minutes."]}}